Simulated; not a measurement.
{"what": "Modifying a surface, as before an etch: added Cl, on bare Rh(100)", "coverage": "1 Cl atom in the cell, which is 0.9 per nm², or 1/16 for each (1×1) cell of the unreconstructed face", "series": "The coverage changes, through 1, 4, 8, 12, 16 and 24 in the cell.", "method": "Plane-wave PAW DFT in our DFT code, with a smooth cutoff centred on 570 eV, a Γ-centred 3×3 mesh, a dipole correction, and Gaussian smearing of 0.2 eV, extrapolated to zero. Slabs and gases were relaxed in r²SCAN+rVV10. RPBE and rev-vdW-DF2 are single points on the r²SCAN+rVV10 structures and lattice, and of those only rev-vdW-DF2 has dispersion. The cell keeps the untreated lattice, so a modified layer can be strained. Energies have no zero-point, thermal or spin–orbit terms, and none is a barrier. Each slab's energy had a search for lower electronic states, spin-polarised ones included. Each gas is the lowest of a few shapes, in each functional's own lowest spin, which needn't be the measured ground state.", "starting_surface": "Rh₈₀, over 114.8 Å². The slab was cut from the bulk crystal, with 5 atomic layers. The lowest 2 are held at the bulk's places.", "search": "Basin hopping with short anneals, on the learned potentials PET-MAD-XS and PET-MAD-S (1.6), which have no spin, tried 7,221 structures, with the added atoms on the surface, in its bonds and beneath it. The lowest structures with other added elements were also tried here, first on a learned potential. The surface's own atoms could move, but none was added or lost. A structure didn't count if a molecule had come off, if two like added atoms had bonded, if one lay among the held atoms, or if it stood over 6 Å above the starting top. DFT calculated 4 of them and relaxed 2, with PET-MAD-S choosing the optimiser's steps. DFT ranked them without spin, apart from the few that had a search for lower states. The lowest in this cell needn't be the real surface's form, nor one that it can reach.", "known_errors": "This kind's check against measurements passed for structures, and missed for energies and levels. In r²SCAN+rVV10, 25 bond lengths of adatoms on metals, Si and Ge were off by a mean 1.3% (0.03 Å), and the commonest site was right in all 30 layers, though for I on Ni(100) the lowest structure was a rebuilt one, and not the measured overlayer. It overbound H, O, Cl and I on metals by a mean 12% of the bond to the free atom (0.41 eV in 14 cases, against a mark of 8%), and by 28% in the four with a halogen. On those 14, rev-vdW-DF2 erred by 12% and RPBE by 5%. They take the lowest calculated coverage, which can be below the measured one. In r²SCAN+rVV10, eight changes of a work function, ionisation energy or electron affinity were off by a mean 38% (0.51 eV, against a mark of 25%), and 11 of 12 measured signs were right. The largest error was 87% (2.6 eV), for O on diamond, where the search found a rebuilt layer that the real surface needn't have. Against nine measured enthalpies of reactions among main-group gases, the bare electronic energies were off by a mean 2% (0.16 eV) in r²SCAN+rVV10, 8% in RPBE, 5% in rev-vdW-DF2 and 2% in HSE06. Against four of tungsten's fluorides, which also lack spin–orbit coupling, r²SCAN+rVV10 overbound by a mean 7% (0.9 eV). Removal energies haven't been checked against measurements, and aren't etch rates. They can jump by several eV between coverages, with how well the hole heals. Of about 1,600 whose remaining atoms another calculation also reached, a fifth were over 10% lower with the rest in its lowest known form. RPBE's removal energies can be far below the others'. In one test each on Si, TiN and HfO₂, relaxing the slabs in RPBE at its own volume raised them by 1, 5 and 19% (up to 0.65 eV), which closed under a fifth of that difference. A second search, twice as hard and from another seed, ended over 0.05 eV a cell above or below the first in 3 of 78 plain overlayers, and in 33 of 76 rebuilt layers. Those 33 differed by a median 3% of the mean reaction energy (0.04 eV), and four by over 10%. On the same structures and one k-point, VASP differed from our DFT code by a mean 0.7% in both 173 reaction energies (0.01 eV) and 100 removal energies (0.03 eV).", "doubts": ["Some of these results are doubtful; see the notes after them."], "lowest_structure_in_r²SCAN+rVV10": "The added atoms lie on the surface, and break none of its back bonds.", "reaction_energies_eV (negative is downhill)": [{"reaction": "1/2 Cl₂(g) → Cl(surface)", "mean_from_the_starting_surface": {"r²SCAN+rVV10": -2.75, "RPBE": -1.84, "rev-vdW-DF2": -2.4}, "methods_on_its_sign": "they agree"}, {"reaction": "Cl(g) → Cl(surface)", "mean_from_the_starting_surface": {"r²SCAN+rVV10": -4.06, "RPBE": -3.14, "rev-vdW-DF2": -3.82}, "methods_on_its_sign": "they agree"}, {"reaction": "HCl(g) → Cl(surface) + 1/2 H₂(g)", "mean_from_the_starting_surface": {"r²SCAN+rVV10": -1.79, "RPBE": -0.94, "rev-vdW-DF2": -1.54}, "methods_on_its_sign": "they agree"}], "taking_off_an_atom": {"about": "The energy to take one atom of the surface into the gas, alone or with ligands from within 5 Å. PET-MAD-S ranked up to 12 unlike atoms that have enough within that reach, mostly with only their own and the nearest others, and DFT relaxed what the easiest of those left behind. That had no further search, so each value is an upper bound on its reaction's energy in this cell. A lone atom was taken from a modified site. Bonds and moves are net changes, since a like atom can drop into the hole. Only these products were tried.", "from_this_surface": [{"leaves_as": "Rh(g)", "its_unpaired_electrons_in_r²SCAN+rVV10": 3, "energy_eV": {"r²SCAN+rVV10": 6.3, "RPBE": 5.27, "rev-vdW-DF2": 6.6}, "methods_on_the_sign": "they agree", "bonds_cut": {"Rh–Rh": 8, "Rh–Cl": 1}, "atoms_tried": 1, "largest_move_of_the_rest_Å": 0.1, "doubts": ["Some of these results are doubtful; see the notes after them."], "notes_on_the_results": {"doubts": ["In r²SCAN+rVV10 the program warned of: unconfirmed nonmagnetic state."]}}], "from_the_starting_surface": [{"leaves_as": "Rh(g)", "its_unpaired_electrons_in_r²SCAN+rVV10": 3, "energy_eV": {"r²SCAN+rVV10": 6.48, "RPBE": 5.55, "rev-vdW-DF2": 6.83}, "methods_on_the_sign": "they agree", "bonds_cut": {"Rh–Rh": 8}, "atoms_tried": 1, "largest_move_of_the_rest_Å": 0.04, "doubts": ["Some of these results are doubtful; see the notes after them."], "notes_on_the_results": {"doubts": ["In r²SCAN+rVV10 the program warned of: unconfirmed nonmagnetic state."]}}]}, "the_modified_layer": {"about": "All in r²SCAN+rVV10, as means over each group. For the surface's own atoms, two numbers are the values before and after the modification. Bonds are judged by distance. A back bond joins two of the starting surface's atoms, other than H and terminal groups, and counts as broken once it's 25% longer or another atom has gone into it. ICOHP (more negative for a stronger covalent bond, and not a bond energy) and the bond order ICOBI come from our DFT code's own, still provisional projection, and compare only between bonds of the same elements. Bader's charges are left out where their basins are in doubt. Löwdin's depend on the projection, and show only trends.", "added_atoms": [{"atoms": "1 Cl, bonded to 4 Rh", "height_over_those_Å": 1.58, "Bader_charge_e": -0.45, "Löwdin_charge_e": -0.21, "Cl–Rh": {"length_Å": 2.511, "ICOHP_eV": -1.46, "ICOBI": 0.21}}], "lowest_and_highest_added_atom_over_the_starting_top_Å": [1.61, 1.61], "mean_distance_to_the_nearest_like_added_atom_Å": {"Cl": 10.71}, "the_surface's_atoms": [{"atoms": "4 Rh, bonded to 1 Cl of the added atoms", "rise_Å": 0.03, "Bader_charge_e": [-0.04, 0.06], "change_of_Löwdin_charge_e": 0.06, "back_bonds_an_atom": {"before": 8.0, "kept": 8.0}, "kept_back_bonds": {"to": "Rh", "length_Å": [2.65, 2.673], "ICOHP_eV": [-1.33, -1.23], "ICOBI": [0.267, 0.246]}}], "broken_back_bonds_in_the_cell": 0}, "levels_eV": {"work_function_before_and_after": {"r²SCAN+rVV10": [5.2, 5.16], "RPBE": [4.92, 4.88], "rev-vdW-DF2": [5.38, 5.31]}, "its_change": {"r²SCAN+rVV10": -0.04, "RPBE": -0.04, "rev-vdW-DF2": -0.07}}, "other_structures": {"others_that_r²SCAN+rVV10_relaxed_to_within_0.01_to_0.2_eV_a_cell": 0, "some_with_other_sites_or_bonds (which needn't be the next lowest)": [{"r²SCAN+rVV10_energy_above_this_one_eV_a_cell": 0.54, "added_atoms": "1 Cl bonded to 4 Rh. Broken bonds of the surface's own: 8. New ones: 4."}]}, "structure": {"about": "Relaxed in r²SCAN+rVV10, in Cartesian Å, and without its 32 deepest atoms.", "cell": [[10.714, 0.0, 0.0], [0.0, 10.714, 0.0], [0.0, 0.0, 27.0]], "added": ["Cl 0.00 8.04 11.12"], "others": ["Rh 9.34 9.41 9.54", "Rh 1.38 9.41 9.54", "Rh 9.34 6.66 9.54", "Rh 1.38 6.66 9.54", "Rh 6.69 1.34 9.51", "Rh 6.69 4.01 9.51", "Rh 4.02 1.34 9.51", "Rh 4.02 4.01 9.51", "Rh 6.67 6.69 9.51", "Rh 6.67 9.38 9.51", "Rh 9.37 4.00 9.51", "Rh 1.34 1.36 9.51", "Rh 1.34 4.00 9.51", "Rh 4.04 9.38 9.51", "Rh 9.37 1.36 9.51", "Rh 4.04 6.69 9.51", "Rh 8.05 5.37 7.71", "Rh 8.05 10.70 7.71", "Rh 2.67 5.37 7.71", "Rh 2.67 10.70 7.71", "Rh 10.71 8.04 7.70", "Rh 8.03 8.04 7.69", "Rh 5.36 2.68 7.69", "Rh 0.00 5.35 7.69", "Rh 0.00 0.01 7.69", "Rh 2.68 8.04 7.69", "Rh 5.36 5.35 7.69", "Rh 5.36 0.01 7.69", "Rh 8.03 2.68 7.69", "Rh 2.68 2.68 7.69", "Rh 5.36 8.04 7.68", "Rh 0.00 2.68 7.68", "Rh 9.38 6.70 5.79", "Rh 1.34 6.70 5.79", "Rh 1.34 9.37 5.79", "Rh 9.38 9.37 5.79", "Rh 4.02 6.69 5.79", "Rh 4.02 9.38 5.79", "Rh 6.70 6.69 5.79", "Rh 6.70 9.38 5.79", "Rh 9.37 4.02 5.79", "Rh 9.37 1.34 5.79", "Rh 1.34 4.02 5.79", "Rh 1.34 1.34 5.79", "Rh 4.02 4.01 5.78", "Rh 4.02 1.34 5.78", "Rh 6.69 4.01 5.78", "Rh 6.69 1.34 5.78"]}, "notes_on_the_results": {"doubts": ["In r²SCAN+rVV10 the program warned of: unconfirmed nonmagnetic state.", "Of the starting surface: In r²SCAN+rVV10 the program warned of: unconfirmed nonmagnetic state."]}, "run_times": ["r²SCAN+rVV10 relaxation of the starting surface in our DFT code, with other functionals' single points (80 atoms): 3,024 s on 16 vCPUs (AMD EPYC).", "r²SCAN+rVV10 relaxations of a gas in our DFT code, with other functionals' single points, 5 runs (1 to 2 atoms): 29 to 394 s each on 8 vCPUs (AMD EPYC).", "relaxations with the treatment undone, on the learned potential PET-MAD-S (1.6): 24 s on 32 vCPUs (Intel Xeon 6975P-C).", "r²SCAN+rVV10 relaxations of the surfaces that products leave behind, in our DFT code, with other functionals' single points, 2 runs (79 to 80 atoms): 1,570 to 5,883 s each on 32 vCPUs (AMD EPYC, Intel Xeon).", "basin hopping on the learned potentials PET-MAD-XS and PET-MAD-S (1.6), 2 runs (81 atoms): 498 to 837 s each on 16 vCPUs (AMD EPYC, Intel Xeon).", "r²SCAN+rVV10 relaxations of a coverage's candidates in our DFT code, with other functionals' single points (81 atoms): 8,245 s on 32 vCPUs (Intel Xeon).", "relaxations with a learned potential, and not DFT, 2 runs (81 atoms): 1 s each on one shared H100."]}